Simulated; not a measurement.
{"formula": "Yb2Sn2O7", "space_group": "Fd-3m", "property": "band gap and magnetic moments under pressure", "method": {"name": "r²SCAN, from cells of slightly less and more volume with the shape and atoms relaxed, at 0 K", "program": "dft", "known_error": "In our tests of r²SCAN on nine mostly stiff crystals without moments, the gap's dE/d ln V was on average 1.0 eV from the measured one and its dE/dP 7 meV per GPa, though a soft crystal's error per GPa can be many times that, and those tests say nothing of a magnet's slopes."}, "notes": ["The slopes leave out spin–orbit coupling, which can change them.", "The remaining notes are on the crystal's structure and ground state.", "r²SCAN binds trivalent Yb too weakly, by about 0.6 eV for each Yb atom beyond its usual error, and divalent YbCl₂ by 0.4, in our tests against measurement. It also puts Yb's filled 4f levels too high, which narrows the gap of a compound of divalent Yb or closes it.", "Beside the open 4f shell of trivalent Ce, Eu or Yb, the gap in r²SCAN usually opens at the 4f levels, and was 4 to 8 times too narrow in our tests on five oxides.", "With spin–orbit coupling a gap in r²SCAN is usually too narrow, so it needn't be nearer the real one than the gap without.", "r²SCAN can choose the wrong magnetic order, or give one to a crystal that really has none."], "caution": "The crystal's structure or ground state is in some doubt; see the notes after the results.", "structure": {"origin_choice": 2, "cell": {"a": 10.319}, "sites": [["Yb", "16c", 0, 0, 0], ["Sn", "16d", 0.5, 0.5, 0.5], ["O", "8a", 0.125, 0.125, 0.125], ["O", "48f", 0.4104, 0.125, 0.125]], "relaxed_in": "r²SCAN", "starting_structure": "a calculated one from the Materials Project"}, "values": {"gap_slope_with_pressure_meV_per_GPa": 5.8, "gap_slope_with_log_volume_eV": -1.08, "least_direct_gap_slope_with_log_volume_eV": -1.08, "log_moment_slope_with_log_volume": 0.04, "hydrostatic_bulk_modulus_GPa": 186}, "measured": ["Measured: bulk modulus 192 GPa (polycrystal, ultrasonic resonance).", "Measured: bulk modulus 192.2 GPa (powder, ultrasonic resonance)."], "ground_state": {"method": "r²SCAN", "program": "dft", "energy_above_hull_meV_per_atom": 0, "band_gap_eV": 0.76, "band_gap_with_spin_orbit_eV": 0.59, "magnetic_order": "ferromagnetic", "kind_of_order_is_decided_in_this_method": false}, "notes_on_the_results": {"notes": ["With 2% less and more volume (steps of 0.02 in ln V), and the shape and atoms relaxed, in the same magnetic order, the pressure changes by +3.89 and −3.55 GPa, which is a bulk modulus of 186 GPa.", "The r²SCAN gap changes by +20 meV when squeezed and by −23 meV when stretched, so dE/d ln V is −1.08 eV and dE/dP is 5.8 meV per GPa.", "The gap stays direct, so the least direct gap has nearly the same slope.", "The integral of the spin density's size, which is 0.19 μB per atom, changes by −0.07% when squeezed and by +0.08% when stretched, so d ln m/d ln V is 0.04. The net moment doesn't change.", "The remaining notes are on the crystal's structure and ground state.", "The magnetic order is undecided, since the lowest states are too close to rank with confidence.", "The gap depends on the order: in r²SCAN and on the same k-points, another state, with opposed spins and no net moment, has a gap that is 0.10 eV wider."]}, "run_times": {"this_property": ["r²SCAN relaxation in a fixed cell, 3 runs (22 atoms, 5×5×5 k-mesh, spin-polarised): from 33 s (1 step) to 54 s (3 steps) on 16 vCPUs (AMD EPYC), summing to 2.2 min.", "r²SCAN single point with band energies, 3 runs (22 atoms, 5×5×5 k-mesh, bands at 8 k-points, spin-polarised): 20 to 24 s each on 16 vCPUs (AMD EPYC), summing to 68 s.", "Together these used 54 vCPU-minutes."]}}